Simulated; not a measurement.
{"material": "amorphous Zn₃₈Ga₃₇In₂₅ oxide", "nominal_atomic_percent": {"Ga": 16.02, "In": 10.82, "O": 56.71, "Zn": 16.45}, "how_its_cells_were_made": "The learned potential PET-MAD-S 1.6 cooled 6 melts of about 98 atoms (starting temperature 2700 to 3700 K) at 60 to 80 K/ps, with its pressure corrected to DFT's, to 45% of their starting temperature, and then to 300 K in a few ps. VASP, in r²SCAN+rVV10 without spin, then relaxed each glass's atoms and volume at 0 K. Springs kept the hot anions from pairing. So fast a quench leaves more disorder than a real glass has, and the composition may really crystallise or unmix.", "cell": "Number 3 of 5. One cell's values scatter about the glass's.", "atoms_in_the_cell": {"Ga": 15, "In": 11, "O": 55, "Zn": 16}, "structure": {"method": "A learned potential's quench, last relaxed in r²SCAN+rVV10 by our DFT code.", "cubic_cell_side_angstrom": 10.702, "positions_angstrom": {"Ga": [[3.55, 10.49, 10.42], [8.87, 1.8, 3.6], [1.46, 4.79, 0.34], [5.36, 9.95, 3.56], [4.88, 10.14, 6.84], [3.67, 7.19, 7.76], [7.73, 0.87, 6.32], [9.0, 4.17, 6.15], [4.23, 2.94, 9.84], [9.74, 1.82, 8.25], [9.19, 2.38, 0.33], [2.12, 1.04, 7.92], [7.84, 10.58, 1.31], [8.2, 5.29, 0.87], [6.58, 4.04, 4.19]], "In": [[5.0, 5.17, 1.03], [1.7, 6.92, 2.87], [10.0, 7.8, 1.04], [6.64, 0.54, 9.13], [5.94, 5.39, 7.14], [9.77, 5.64, 8.68], [10.01, 9.6, 4.02], [4.26, 2.64, 6.67], [4.68, 6.67, 3.93], [5.95, 8.15, 9.91], [1.7, 5.09, 5.53]], "O": [[4.17, 8.88, 0.15], [2.11, 10.39, 9.19], [10.02, 3.01, 4.42], [4.69, 1.08, 9.84], [6.34, 6.82, 0.72], [2.89, 2.68, 8.49], [3.54, 9.69, 3.76], [0.67, 0.55, 3.87], [4.52, 2.92, 1.09], [6.09, 1.21, 7.12], [8.82, 7.97, 4.99], [8.56, 0.23, 8.01], [5.99, 8.2, 3.42], [0.71, 4.6, 9.4], [6.01, 10.01, 5.35], [3.6, 6.57, 1.94], [5.56, 3.88, 5.7], [0.52, 1.44, 7.18], [1.54, 3.69, 1.8], [5.68, 6.89, 5.77], [8.68, 9.15, 2.21], [5.6, 5.04, 3.05], [1.08, 6.53, 0.87], [5.19, 6.65, 8.66], [5.39, 3.62, 8.52], [0.72, 8.72, 2.5], [10.56, 9.23, 10.36], [6.8, 4.21, 0.36], [7.17, 2.56, 3.32], [3.2, 5.51, 7.04], [10.05, 7.82, 8.17], [3.46, 0.7, 6.67], [0.68, 8.74, 5.42], [3.6, 8.74, 6.83], [3.3, 4.68, 10.36], [8.02, 4.97, 4.84], [7.96, 5.1, 7.64], [10.44, 1.44, 10.01], [0.38, 5.61, 3.86], [2.43, 0.51, 1.12], [8.57, 0.37, 4.76], [6.15, 0.15, 2.18], [9.45, 3.94, 1.29], [8.72, 6.45, 2.25], [7.56, 9.53, 10.38], [8.97, 3.25, 9.29], [8.96, 6.48, 10.36], [8.68, 2.47, 6.72], [2.4, 3.15, 5.48], [9.22, 1.13, 1.9], [10.49, 5.3, 6.6], [2.37, 7.25, 9.08], [5.81, 9.51, 8.32], [7.45, 1.48, 0.15], [2.75, 6.78, 4.66]], "Zn": [[9.21, 6.26, 4.08], [1.06, 8.59, 8.92], [9.05, 9.3, 9.05], [2.55, 8.84, 5.25], [2.78, 2.33, 1.63], [1.99, 10.32, 2.86], [10.21, 7.59, 6.32], [6.23, 2.15, 1.62], [0.87, 1.89, 5.23], [10.63, 3.97, 2.85], [2.98, 7.34, 0.22], [0.75, 0.14, 0.15], [7.25, 7.77, 2.12], [2.37, 4.67, 8.5], [6.95, 8.23, 5.28], [7.19, 3.77, 9.13]]}}, "density": {"method": "The volume that VASP's r²SCAN+rVV10 gave after the learned potential's quench.", "known_error": "It was 4% from the measured density (root mean square) in 45 oxide glasses and dense films.", "g_per_cm3": 5.74}, "thermal_conductivity": {"method": "Calculated by the harmonic theory of Allen and Feldman, in r²SCAN+rVV10 without spin, by our plane-wave PAW DFT code. That relaxed the cell's atoms again at its volume, to 0.003 eV/Å, and found its force constants by perturbation theory, at 500 eV and Γ. They were interpolated to 4×4×4 wavevectors, with the long-ranged forces of the Born charges. A mode's diffusivity sums its couplings to the others by the heat flux, and we gave that sum's delta function a Gaussian's standard deviation of 1 meV, which is four spacings of the lower half of the modes. The modes have Bose–Einstein statistics, and the structure is frozen at every temperature. Anharmonicity, the long free paths of sound waves, any electrons' heat and a film's interfaces are left out.", "known_error": "It usually reads low, and it failed its check on films. For about 55 bulk oxide glasses at room temperature, it gave a median 0.8 of the measured value, and 0.65 to 1.1 for eight in ten. About a quarter of those were measured as diffusivities, which we multiplied by our own heat capacities. For 19 oxide and nitride films the median was 0.8 too, but that range was 0.5 to 1.6, and it predicted the changes between one laboratory's films no better than assuming none. In–Zn and In–Ga–Zn oxides read 0.45 to 0.75, and no oxide of Hf or Zr could be checked. Other temperatures are nearly unchecked, and the cold values can be much lower still, as Si₃N₄'s was at 100 K.", "at_300_k_w_per_m_k": 0.75, "along_x_y_and_z_at_300_k_w_per_m_k": [0.752, 0.717, 0.782], "by_temperature_w_per_m_k": {"100 K": 0.442, "150 K": 0.571, "200 K": 0.655, "250 K": 0.711, "300 K": 0.75, "400 K": 0.797, "500 K": 0.822, "600 K": 0.837}}, "dielectric_response": {"method": "Perturbation theory in r²SCAN+rVV10 by our DFT code, on a shifted 2×2×2 mesh, with the ions' part from the harmonic modes at Γ. One soft mode can dominate that part in a cell.", "known_error": "These weren't themselves checked against measurements. In 356 oxide cells both constants were a median 2% above those of a method in VASP, whose static constant erred by about 25% against measured oxides. That one was 1.6 to 1.8 times too high for five of nine films with much La or Zr, and only 0.4 to 0.6 of the four highest measured constants, those of Nb₂O₅, SrTa₂O₆, LaLuO₃ and a bismuth borate.", "electronic_dielectric_constant": 4.0, "static_dielectric_constant": 12.9, "mean_born_charges_e": {"Ga": 2.91, "In": 3.2, "O": -2.04, "Zn": 2.08}}, "notes_on_the_results": {"remarks": ["One melt gave no relaxation. The relaxation stalled."]}, "run_times": ["r²SCAN+rVV10 relaxation, perturbation theory with a field and Allen–Feldman sums in our DFT code (97 atoms): 601 s on 16 vCPUs (AMD EPYC)."]}